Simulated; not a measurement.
{"formula": "Au3SbS3", "space_group": "R3c", "property": "point defect", "of": {"defect": "Sb vacancy"}, "method": {"name": "HSE06 supercell at one k-point, with the atoms held where r²SCAN left them after a search in PBEsol, and corrected for its size", "program": "VASP 6.6.1, with our DFT code for the band gap and the permittivities, and pydefect 0.10.1 for the correction"}, "notes": ["Charges from +3 to −3 were calculated, in a supercell of 56 atoms whose images lie 11.0 Å apart. There, at one mean-value k-point, away from Γ, VASP relaxed 39 defect structures with PBEsol, and then, with r²SCAN, the best at each charge that the defect held. A relaxation stops, often at its first step in the second functional, once it is predicted to gain under 4 meV more in the first or 8 meV in the second, and that gain is counted. One that runs out of steps may have up to 50 meV left. The size correction (after Kumagai and Oba) uses a static permittivity of 11.7 to 12.6 by axis.", "Only the nearest neighbours are listed, so longer bonds may be left out.", "The remaining notes are on the crystal's structure and ground state.", "The gap in r²SCAN is typically 20 to 30% too narrow, by our tests."], "caution": "Some of these results are doubtful; see the notes after them.", "structure": {"cell": {"a": 10.952, "c": 9.267}, "sites": [["Au", "18b", 0.0628, 0.281, 0], ["Sb", "6a", 0, 0, 0.3147], ["S", "18b", 0.2102, 0.4445, 0.831]], "relaxed_in": "r²SCAN", "starting_structure": "a guess, made by putting other elements into another crystal's structure, and relaxing or resizing it with learned potentials"}, "values": {"host_band_gap_eV": 2.01, "stable_charges": [1, 0, -1, -3], "transition_levels": [{"charges": "+1/0", "above_valence_band_eV": 0.64, "below_conduction_band_eV": 1.37}, {"charges": "0/-1", "above_valence_band_eV": 0.86, "below_conduction_band_eV": 1.15}, {"charges": "-1/-3", "above_valence_band_eV": 1.54, "below_conduction_band_eV": 0.46}]}, "ground_state": {"method": "r²SCAN", "program": "our DFT code", "energy_above_hull_meV_per_atom": 3, "magnetic_order": "none"}, "notes_on_the_results": {"notes": ["VASP then ran HSE06 on six of the defect's structures and on the perfect cell, with the atoms held. Those are the states that were stable in r²SCAN or might become so, and the hybrid hasn't tested any other charge. The valence-band top is the perfect cell's highest level, moved by r²SCAN's step from its k-point to the true top, and the gap of 2.0 eV is HSE06's by our DFT code. These values leave out spin–orbit coupling, which narrows the ground state's gap by 0.09 eV.", "As the Fermi level rises through the gap, the defect's charge goes from +1 to 0, then −1, then −3. (+1/0) lies 0.64 eV above the valence-band top and 1.37 eV below the conduction-band bottom. (0/−1) lies 0.86 eV above the valence-band top and 1.15 eV below the conduction-band bottom. (−1/−3) lies 1.54 eV above the valence-band top and 0.46 eV below the conduction-band bottom. It takes more than one electron at once (negative U), and there the charge −2 lies 0.18 eV higher.", "Counting from the valence-band top, the study from r²SCAN's energies, in the same gap, has (+1/0) at 0.47 eV; (0/−1) at 0.84 eV; (−1/−2) at 1.32 eV; (−2/−3) at 1.36 eV. Not all of that study's levels are settled.", "At a charge of −3, its 3 nearest S (at first 2.53 Å away) move about 0.05 Å outwards. At a charge of −1, one S atom nearby moves 1.2 Å, and then has 1 S at 2.15 Å and 2 Au at 2.29 to 2.35 Å, while one other S atom moves 0.8 Å towards the site. At a charge of 0, with one unpaired electron and 59% of the atoms' spin on one S, one S atom nearby moves 1.1 Å, and then has 1 S at 2.15 Å and 2 Au at 2.30 to 2.36 Å, while one other S atom moves 0.9 Å towards the site. At a charge of +1, one S atom nearby moves 1.7 Å towards the site, and then has 2 S at 2.14 Å and 1 Au at 2.41 Å.", "At a charge of +3 at least one starting structure didn't settle, or rearranged the whole cell, and is left out. At the higher charges, the vacancy's holes can bond the anions around it in many ways. So further starting structures brought those anions together, or moved one towards the empty site. The most promising new structures, if any, were also relaxed in r²SCAN, and count where it finds them clearly lower. A still lower one isn't ruled out.", "The charge 0 is stable by only 0.11 eV, which is within this method's error, so it may not be stable at all.", "The remaining notes are on the crystal's structure and ground state.", "Learned potentials relaxed some other structures of this formula and put them higher, and DFT didn't calculate them, so one may still be lower."], "on_the_method": {"known_error": "This sort of defect wasn't checked systematically, but donors' levels deeper than 0.1 eV were 0.3 eV from measured ones on average, and anion vacancies' 0.5 eV."}}, "run_times": {"this_property": ["Our DFT code, r²SCAN single point (14 atoms, 54 k-points): 14 s on 4 vCPUs (Intel Xeon).", "Our DFT code, HSE06 single point with band energies (14 atoms, 54 k-points, bands at 4 k-points): 2.9 min on 16 vCPUs (Intel Xeon).", "Our DFT code, r²SCAN single point with band energies (14 atoms, 4×4×4 k-mesh, bands at 4 k-points): 12 s on 4 vCPUs (Intel Xeon).", "Our DFT code, r²SCAN DFPT Γ-point phonons, permittivity and Born charges with their ground state (14 atoms, 54 k-points, further k-points of its own for the field's response): 61 s on 16 vCPUs (AMD EPYC).", "pydefect, finite-size charge corrections, 51 runs: 1 to 3 s each on 4 vCPUs, summing to 2.1 min.", "Its runs, timed or not, include those on the perfect crystal, and the semilocal search for the defect's structures."]}}